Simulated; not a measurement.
{"formula": "Hf6RuIn2", "space_group": "P-62m", "property": "relaxed structure and formation energy", "method": {"name": "r²SCAN", "program": "dft", "known_error": "On alloys and other crystals with few anions or none in our tests, it missed measured formation enthalpies by 0.05 eV per atom and volumes by 1.5% on average. Its competing phases and elements may have used any of our builds. Put on one zero, their energies agreed within 0.13 meV per atom in nine of ten, but about one magnetic run in fifty ended in another state."}, "notes": ["A learned potential took the relaxation's first steps, and DFT finished it. No distortion of lower symmetry was looked for, except any that an order of spins or orbitals brings, so the crystal may be unstable against one.", "The values with spin–orbit coupling rest on a further run, with no atom moved. All the others leave it out.", "The hull is built from a list of measured and predicted phases of these elements, in the same method. Most of those were relaxed by a learned potential and then loosely by DFT, which in a few left the potential's cell as it was.", "In our tests the cohesive energies of 22 transition metals missed by 0.4 eV per atom on average, and a compound carries its elements' errors in proportion.", "The states at the Fermi level are averaged over about 0.1 eV.", "A label such as Hf1 counts that element's sites, in the structure's order.", "The formation energy is relative to hcp Hf, hcp Ru and tetragonal In.", "Our list of phases has no other structure of this formula, so none was compared."], "values": {"formation_energy_eV_per_atom": -0.3, "energy_above_hull_meV_per_atom": 48, "cohesive_energy_eV_per_atom": 5.77, "band_gap_eV": 0.0, "states_at_fermi_level_per_eV_per_atom": 1.0, "unenhanced_sommerfeld_coefficient_mJ_per_K2_per_mol_of_atoms": 2.36, "density_g_per_cm3": 12.18, "volume_Å3_per_atom": 21.23, "magnetic_order": "none", "formation_energy_with_spin_orbit_eV_per_atom": -0.305, "band_gap_with_spin_orbit_eV": 0.0, "states_at_fermi_level_with_spin_orbit_per_eV_per_atom": 0.98, "dimensions_of_bonding": 3, "is_polar": false, "nearest_neighbours_Å": {"Hf–Ru": 2.65, "Hf–In": 3.03}, "neighbours": {"Hf1": "4 In at 3.03 Å, 1 Ru at 3.13 Å and 8 Hf (4 at 3.22, 2 at 3.34 and 2 at 3.39 Å)", "Hf2": "2 Ru at 2.65 Å (78° apart), 2 In at 3.09 Å and 10 Hf at 3.22 to 3.56 Å", "Ru": "9 Hf (6 at 2.65 and 3 at 3.13 Å)", "In": "9 Hf (6 at 3.03 and 3 at 3.09 Å) and 2 In at 3.34 Å"}, "shortest_distances_of_other_pairs_Å": {"Ru–Ru": 3.34}, "lowest_mixture_of_other_formulas": [{"formula": "Hf3In", "space_group": "I4/mmm", "share_of_atoms": 0.444, "formation_energy_eV_per_atom": -0.185, "structure_is_by_analogy": true}, {"formula": "Hf2In", "space_group": "I4/mmm", "share_of_atoms": 0.333, "formation_energy_eV_per_atom": -0.22, "structure_is_by_analogy": true}, {"formula": "HfRu", "space_group": "Pm-3m", "share_of_atoms": 0.222, "formation_energy_eV_per_atom": -0.864, "structure_is_from": "the Materials Project"}], "energy_above_that_mixture_meV_per_atom": 48}, "structure": {"cell": {"a": 8.133, "c": 3.336}, "sites": [["Hf", "3f", 0.3846, 0, 0], ["Hf", "3g", 0.747, 0, 0.5], ["Ru", "1a", 0, 0, 0], ["In", "2d", "1/3", "2/3", 0.5]], "relaxed_in": "r²SCAN", "before_relaxation": {"source": "a calculated one from the Alexandria database", "space_group": "P-62m", "cell": {"a": 8.15, "c": 3.345}, "sites": [["Hf", "3f", 0.3833, 0, 0], ["Hf", "3g", 0.7454, 0, 0.5], ["Ru", "1a", 0, 0, 0], ["In", "2d", "1/3", "2/3", 0.5]]}}, "notes_on_the_results": {"notes": ["No lower state came from starting with parallel or opposed spins."]}, "run_times": {"relaxation_and_ground_state": ["The learned potential PET-MAD, first guess at the structure, which DFT may not use (9 atoms): 16 s on 4 vCPUs (Intel Xeon).", "r²SCAN single point, 15 runs (9 atoms): from 11 s (396 k-points, light settings) to 55 s (275 k-points, spin-polarised, light settings) on 4 vCPUs, summing to 7.7 min.", "r²SCAN single point, 4 runs (18 atoms, spin-polarised, light settings): from 18 s (150 k-points) to 97 s (198 k-points) on 16 vCPUs (Intel Xeon), summing to 3.4 min.", "r²SCAN relaxation (9 atoms, 275 k-points, 6 steps): 59 s on 4 vCPUs (Intel Xeon).", "r²SCAN single point with band energies (9 atoms, 300 k-points, bands at 118 k-points): 13 s on 16 vCPUs (AMD EPYC).", "r²SCAN single point with density of states (9 atoms, 144 k-points, 1,152-point k-mesh for the density of states): 35 s on 4 vCPUs (Intel Xeon).", "r²SCAN+SOC single point with density of states (9 atoms, 144 k-points, 1,152-point k-mesh for the density of states): 43 s on 16 vCPUs (Intel Xeon).", "Together these used 1.8 vCPU-hours."]}}